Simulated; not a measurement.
{"formula": "CeO2", "space_group": "Fm-3m", "property": "point defect", "of": {"defect": "interstitial Ru"}, "method": {"name": "DD-RSH-CAM supercell at one k-point, with the atoms relaxed from where r²SCAN left them after a search in PBEsol, and corrected for its size, with r²SCAN's changes of energy in a larger supercell of 117 atoms", "program": "VASP 6.6.1, with our DFT code for the band gap and the permittivities, and pydefect 0.10.1 for the correction", "known_error": "Only four levels of V to Ni in semiconductors were checked, which were 0.5 eV from measured ones on average and up to 1.2; those tests had no larger supercell, no relaxation in the hybrid and no 4d or 5d guest. This method failed a later check on impurities of many sorts, though it would have passed without the cases in Ge. It missed 6 of 24 measured levels, and we allowed at most a fifth. With each missed one put at a band edge, it was off by 19% of the gap on average, and a guess of mid-gap by 28%. That leaves out 82 more, which it hadn't settled or hadn't been run for. Of the 17 in hosts other than Ge it missed 3, and was off by 14%, against that guess's 25%."}, "notes": ["Charges from +4 to 0 were calculated, in a supercell of 60 atoms whose images lie 10.2 Å apart. There, at one mean-value k-point, away from Γ, VASP relaxed eight defect structures with PBEsol, and then, with r²SCAN, the best at each charge that the defect held. A relaxation stops, often at its first step in the second functional, once it is predicted to gain under 4 meV more in the first or 8 meV in the second, and that gain is counted. One that runs out of steps may have up to 50 meV left. The size correction (after Kumagai and Oba) uses a static permittivity of 29.", "Where Ru has a partly filled d or f shell, its levels are less sure, since its starting structures and spins come from semilocal functionals, and a hybrid too can misplace such a shell. Much of the conduction-band bottom lies on Ce, whose 4f levels r²SCAN misplaces, so the defect's levels are less sure than usual.", "No charge more positive than +4 was calculated, though it may reach one, so a level may be missing. Each charge's spin was chosen at a k-point that splits degenerate levels, and in PBEsol unless another came close there, so a higher one may be the true one. Only its likeliest places were calculated, so a lower one may have been missed. Only the nearest neighbours are listed, so longer bonds may be left out.", "The remaining notes are on the crystal's structure and ground state.", "The gap in r²SCAN is typically 20 to 30% too narrow, by our tests."], "caution": "Some of these results are doubtful; see the notes after them.", "structure": {"cell": {"a": 5.438}, "sites": [["Ce", "4a", 0, 0, 0], ["O", "8c", 0.25, 0.25, 0.25]], "relaxed_in": "r²SCAN", "starting_structure": "a measured one from the Crystallography Open Database"}, "values": {"host_band_gap_eV": 4.95, "stable_charges": null, "transition_levels": [{"charges": "+4/+3", "above_valence_band_eV": 2.28, "below_conduction_band_eV": 2.67}, {"charges": "+3/+2", "above_valence_band_eV": 2.64, "below_conduction_band_eV": 2.31}, {"charges": "+2/+1", "above_valence_band_eV": null, "below_conduction_band_eV": null}, {"charges": "+1/0", "above_valence_band_eV": null, "below_conduction_band_eV": null}], "capture_of_a_carrier": {"charge_before": 2, "captures": "hole", "zero_phonon_line_eV": 2.64, "relaxation_energy_eV": 0.77, "mean_phonon_energy_meV": 62, "huang_rhys_factor": 12.5, "classical_barrier_to_nonradiative_capture_eV": 1.12, "emission_peak_if_radiative_eV": 1.86, "emission_width_at_300_K_eV": 0.56}}, "ground_state": {"method": "r²SCAN", "program": "our DFT code", "energy_above_hull_meV_per_atom": 0, "magnetic_order": "none"}, "notes_on_the_results": {"notes": ["VASP then relaxed the perfect cell and three of the defect's structures in DD-RSH-CAM, on the same lattice. The perfect cell's atoms hardly moved. The valence-band top is the perfect cell's highest level, moved by r²SCAN's step from its k-point to the true top, and the gap of 4.9 eV is DD-RSH-CAM's by our DFT code. DD-RSH-CAM's share of exact exchange falls from 100% at short range to 14% at long range, which is the inverse of the crystal's electronic permittivity, and is half way between at 0.3 Å. Where a band edge is made of f levels, DD-RSH-CAM's gap can be far too wide. In our tests of CeO₂ and ThO₂, whose f shells are empty, it is 5.0 and 7.3 eV, where HSE06 gives 3.6 and 6.1.", "With r²SCAN, VASP also relaxed the states that are stable or nearly so in a larger supercell, of 117 atoms whose images lie 12.8 Å apart, and corrected them likewise. That changed their energies by +0.04 eV at +4, +0.03 eV at +3 and −0.09 eV at +2. DD-RSH-CAM wasn't run in that cell, and its energies at those charges are given the same changes. A still larger cell might move a level by up to as much again, either way.", "As the Fermi level rises through the gap, the defect's charge seems to go from +4 to +3, then +2, then +1, then 0. (+4/+3) lies 2.28 eV above the valence-band top and 2.67 eV below the conduction-band bottom. (+3/+2) lies 2.64 eV above the valence-band top and 2.31 eV below the conduction-band bottom. (+2/+1) isn't settled: at a charge of +1, its electron might trap itself in so polar a crystal, and no distortion that would trap it was calculated. (+1/0) isn't settled: at a charge of +1, its electron might trap itself in so polar a crystal, and no distortion that would trap it was calculated. It isn't known whether the defect can turn negative.", "Counting from the valence-band top, the study from r²SCAN's energies, in HSE06's gap of 3.5 eV, has (+4/+3) at 2.03 eV; (+3/+2) at 2.21 eV; (+2/+1) not settled; (+1/0) not settled. That puts (+4/+3) 1.49 eV and (+3/+2) 1.30 eV below HSE06's conduction-band bottom. Not all of that study's levels are settled.", "At a charge of +2, it has 6 O at 2.12 Å. At a charge of +3, with one unpaired electron and 74% of the atoms' spin on one Ru, it has 8 O at 2.10 to 2.54 Å. At a charge of +4, it has 8 O at 2.13 Å.", "The defect's own relaxation in DD-RSH-CAM gained 0.07 eV at +4, 0.09 eV at +3 and 0.14 eV at +2.", "At a charge of +2 the defect can capture a hole from the valence-band top, which frees 2.64 eV. The atoms then move, by 2.0 amu^½ Å in mass-weighted distance, and give 0.77 eV to phonons, so the emission peaks at 1.86 eV. Of that relaxation, 0.32 eV is the correction for the cell's size, mostly for the ions' polarisation beyond it. The motion and its forces are only those within the cell. By the forces that set off that motion, the phonons' mean energy is 62 meV, and so the Huang–Rhys factor is 12. That makes the band 0.52 eV wide at half its height in the cold, and 0.56 eV at 300 K. The two states' parabolas cross 1.1 eV up, which is the classical barrier to capture without light. Any error in DD-RSH-CAM's gap passes into these energies. Stiff modes rule the phonons' mean energy, so the Huang–Rhys factor is a lower bound. This isn't the light of a transition within Ru's own d or f shells, which wasn't calculated. This hybrid's light wasn't checked against measurement.", "This defect has no settled list of stable charges in HSE06 or DD-RSH-CAM, so the functionals aren't compared on those, or on whether it has donor or acceptor levels. Of the levels that can be compared, (+4/+3) differs most: r²SCAN, HSE06 and DD-RSH-CAM put it 58%, 60% and 46% of the way up their gaps, and differ by 14% of the gap. Levels that aren't settled in r²SCAN, HSE06 or DD-RSH-CAM are left out of this comparison, and the functionals may differ more on those. These results aren't independent: each hybrid starts from r²SCAN's structures and spins and tries no other charge, and r²SCAN takes HSE06's band edges.", "Across a series of dopants between the atoms in this crystal, r²SCAN, HSE06 and DD-RSH-CAM mostly agree on the trend of the levels that all three give as values. Among 6 dopants, 20 pairs of those levels have the same charges and lie at least 5% of the gap apart in some functional, and all three put 16 of these pairs in the same order. That leaves out any level that one of them doesn't settle, on which they may agree less."]}, "run_times": {"this_property": ["Our DFT code, r²SCAN DFPT permittivity and Born charges with their ground state (3 atoms, 7×7×7 k-mesh, 8×8×8 k-mesh for the field's response in a reduced basis, 12×12×12 k-mesh for the sum of the electric susceptibility): 22 s on 4 vCPUs (AMD EPYC).", "Our DFT code, RPA@r²SCAN dielectric matrix at one q-point with its ground state (3 atoms, 2×2×2 k-mesh, 361 empty bands, 150 eV screening cutoff): 4 s on 4 vCPUs (Intel Xeon).", "Our DFT code, DD-RSH-CAM single point (3 atoms, 6×6×6 k-mesh): 6 s on 16 vCPUs (AMD EPYC).", "Our DFT code, DD-RSH-CAM's screened stand-in single point with band energies (3 atoms, 6×6×6 k-mesh, bands at 4 k-points): 14 s on 16 vCPUs (AMD EPYC).", "Our DFT code, r²SCAN single point (3 atoms, 6×6×6 k-mesh): 2 s on 4 vCPUs (AMD EPYC).", "Our DFT code, HSE06 single point with band energies (3 atoms, 6×6×6 k-mesh, bands at 4 k-points): 15 s on 16 vCPUs (AMD EPYC).", "Our DFT code, r²SCAN single point with band energies (3 atoms, 432 k-points, bands at 4 k-points): 3 s on 4 vCPUs (AMD EPYC).", "Our DFT code, r²SCAN DFPT Γ-point phonons, permittivity and Born charges with their ground state (3 atoms, 7×7×7 k-mesh, 8×8×8 k-mesh for the field's response in a reduced basis, 12×12×12 k-mesh for the sum of the electric susceptibility): 41 s on 4 vCPUs (AMD EPYC).", "pydefect, finite-size charge corrections, 18 runs: 2 to 3 s each on 4 vCPUs, summing to 38 s.", "Its runs, timed or not, include those on the perfect crystal, and the semilocal search for the defect's structures."]}}